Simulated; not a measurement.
{"material": "amorphous Ti₀.₈B₀.₂O₁.₉ on GaN", "family": "amorphous insulators on GaN and silicon carbide", "design": {"channel": "GaN", "host": "Ti", "guest": "B", "share": 0.2, "nitrogen": 0}, "what": "one periodic stack of amorphous Ti₀.₈B₀.₂O₁.₉ and GaN(0001), with two interfaces", "formula": "Ga120Ti32B8H18N120O85", "method": "Quenched from the melt with the learned potential PET-MAD, and partly relaxed in r²SCAN with the channel's inner planes held. The barriers use this stack's line-up, HSE06 edges for the channel, and dielectric-dependent PBE0 edges for the vibrating glass. The channel is two mirrored halves, whose backs are capped with hydrogen and face each other across a gap.", "check_against_measurements": {"summary": "Barriers for holes were compared with 18 photoemission values from three groups, mostly of simple oxides on GaN. A change of insulator within one group's values was 0.63 eV off, against 1.03 eV for predicting no change, but among the metal oxides alone it was hardly better than predicting no change. Barriers for electrons failed the same check (1.6 eV off, no better than no change), and oxynitrides, the interface's own dipole and the other properties are unchecked.", "properties": {"barrier for holes": {"bar": "missed, with an error in a change of 0.63 eV, where 0.5 was allowed and predicting no change gives 1.03", "least_change_taken_as_resolved": "0.65 eV"}}, "failed": {"barrier for electrons": "an error in a change of 1.63 eV, against a bar of 0.50 and 1.60 for predicting no change"}}, "known_limit": "Against 12 measured cases on GaN and SiC, ten of this method's conduction edges were within about 0.8 eV, as often high as low. MgO's was about 3 eV too low, and that of an oxide of Al and Ti 1.5 eV too high. So a change in the barrier for electrons between insulators was no better than predicting none.", "caveats": ["By our own rule, a cell is partly crystallised if its cations' strongest Bragg peak is over half a perfect crystal's. Glassy ones have 0.15 to 0.4 of it, and some lie between.", "The hybrid's gaps of these glasses can miss those of real films by about 2 eV either way. Silica's is 9.9 eV against a measured 8.9 (Afanas'ev and Stesmans, 2000), and MgO's barriers on GaN are 2.3 eV for holes and 0.1 for electrons, against a measured 1.2 and 2.8 (Supardan and colleagues, 2019)."], "against_photoemission": "This very pair wasn't compared. In the check's TiO₂ on GaN, the insulator's conduction edge over the channel's valence edge is 0.53 eV above one group's measured value, and the barrier for holes is 0.34 eV above one group's measured value. This design may miss by another amount.", "quench_ps": 13.8, "partly_crystallised": false, "strongest_bragg_peak_of_the_cations": 0.198, "barriers_ev": {"electrons": 0.614, "holes": 1.458}, "r2scan_gap_at_one_k_point_ev": 2.418, "largest_force_left_ev_angstrom": 0.195, "structure_from_learned_potential": {"lattice_angstrom": [[9.567, 5.524, 0.0], [-9.567, 5.524, 0.0], [0.0, 0.0, 46.355]], "sites_fractional": [["Ga", 0.997, 0.4998, 0.6054], ["Ga", 0.164, 0.836, 0.6069], ["Ga", 0.9952, 0.0027, 0.6064], ["Ga", 0.1629, 0.3331, 0.6063], ["Ga", 0.3286, 0.664, 0.605], ["Ga", 0.3353, 0.1644, 0.6059], ["Ga", 0.4986, 0.4985, 0.6043], ["Ga", 0.6612, 0.8326, 0.6033], ["Ga", 0.495, 0.9991, 0.6032], ["Ga", 0.6655, 0.3336, 0.6058], ["Ga", 0.829, 0.665, 0.6055], ["Ga", 0.827, 0.1681, 0.605], ["N", 0.1638, 0.6688, 0.5923], ["N", 0.3267, 0.9969, 0.5903], ["N", 0.1676, 0.1674, 0.593], ["N", 0.3299, 0.497, 0.5916], ["N", 0.4927, 0.8311, 0.5905], ["N", 0.4997, 0.3329, 0.5916], ["N", 0.6645, 0.6666, 0.5907], ["N", 0.8281, 0.0011, 0.5914], ["N", 0.6633, 0.168, 0.591], ["N", 0.8317, 0.4996, 0.5914], ["N", 0.9958, 0.835, 0.5932], ["N", 0.997, 0.3329, 0.5913], ["Ga", 0.1664, 0.6675, 0.5498], ["Ga", 0.3319, 0.9994, 0.549], ["Ga", 0.1672, 0.167, 0.5502], ["Ga", 0.3327, 0.4993, 0.5494], ["Ga", 0.4987, 0.8328, 0.5488], ["Ga", 0.5001, 0.3329, 0.5494], ["Ga", 0.6667, 0.6665, 0.549], ["Ga", 0.833, 0.0005, 0.5493], ["Ga", 0.6667, 0.1673, 0.5491], ["Ga", 0.8332, 0.4997, 0.5495], ["Ga", 0.9997, 0.8337, 0.5501], ["Ga", 0.9998, 0.3334, 0.5494], ["N", 0.0, 0.5, 0.5354], ["N", 0.1667, 0.8333, 0.5354], ["N", 0.0, 0.0, 0.5354], ["N", 0.1667, 0.3333, 0.5354], ["N", 0.3333, 0.6667, 0.5354], ["N", 0.3333, 0.1667, 0.5354], ["N", 0.5, 0.5, 0.5354], ["N", 0.6667, 0.8333, 0.5354], ["N", 0.5, 0.0, 0.5354], ["N", 0.6667, 0.3333, 0.5354], ["N", 0.8333, 0.6667, 0.5354], ["N", 0.8333, 0.1667, 0.5354], ["Ga", 0.0, 0.5, 0.4932], ["Ga", 0.1667, 0.8333, 0.4932], ["Ga", 0.0, 0.0, 0.4932], ["Ga", 0.1667, 0.3333, 0.4932], ["Ga", 0.3333, 0.6667, 0.4932], ["Ga", 0.3333, 0.1667, 0.4932], ["Ga", 0.5, 0.5, 0.4932], ["Ga", 0.6667, 0.8333, 0.4932], ["Ga", 0.5, 0.0, 0.4932], ["Ga", 0.6667, 0.3333, 0.4932], ["Ga", 0.8333, 0.6667, 0.4932], ["Ga", 0.8333, 0.1667, 0.4932], ["N", 0.1667, 0.6667, 0.4794], ["N", 0.3333, 1.0, 0.4794], ["N", 0.1667, 0.1667, 0.4794], ["N", 0.3333, 0.5, 0.4794], ["N", 0.5, 0.8333, 0.4794], ["N", 0.5, 0.3333, 0.4794], ["N", 0.6667, 0.6667, 0.4794], ["N", 0.8333, 1.0, 0.4794], ["N", 0.6667, 0.1667, 0.4794], ["N", 0.8333, 0.5, 0.4794], ["N", 0.0, 0.8333, 0.4794], ["N", 1.0, 0.3333, 0.4794], ["Ga", 0.1667, 0.6667, 0.4372], ["Ga", 0.3333, 1.0, 0.4372], ["Ga", 0.1667, 0.1667, 0.4372], ["Ga", 0.3333, 0.5, 0.4372], ["Ga", 0.5, 0.8333, 0.4372], ["Ga", 0.5, 0.3333, 0.4372], ["Ga", 0.6667, 0.6667, 0.4372], ["Ga", 0.8333, 1.0, 0.4372], ["Ga", 0.6667, 0.1667, 0.4372], ["Ga", 0.8333, 0.5, 0.4372], ["Ga", 0.0, 0.8333, 0.4372], ["Ga", 1.0, 0.3333, 0.4372], ["N", 0.0, 0.5, 0.4234], ["N", 0.1667, 0.8333, 0.4234], ["N", 0.0, 0.0, 0.4234], ["N", 0.1667, 0.3333, 0.4234], ["N", 0.3333, 0.6667, 0.4234], ["N", 0.3333, 0.1667, 0.4234], ["N", 0.5, 0.5, 0.4234], ["N", 0.6667, 0.8333, 0.4234], ["N", 0.5, 0.0, 0.4234], ["N", 0.6667, 0.3333, 0.4234], ["N", 0.8333, 0.6667, 0.4234], ["N", 0.8333, 0.1667, 0.4234], ["Ga", 0.0, 0.5, 0.3812], ["Ga", 0.1667, 0.8333, 0.3812], ["Ga", 0.0, 0.0, 0.3812], ["Ga", 0.1667, 0.3333, 0.3812], ["Ga", 0.3333, 0.6667, 0.3812], ["Ga", 0.3333, 0.1667, 0.3812], ["Ga", 0.5, 0.5, 0.3812], ["Ga", 0.6667, 0.8333, 0.3812], ["Ga", 0.5, 0.0, 0.3812], ["Ga", 0.6667, 0.3333, 0.3812], ["Ga", 0.8333, 0.6667, 0.3812], ["Ga", 0.8333, 0.1667, 0.3812], ["N", 0.1667, 0.6667, 0.3674], ["N", 0.3333, 1.0, 0.3674], ["N", 0.1667, 0.1667, 0.3674], ["N", 0.3333, 0.5, 0.3674], ["N", 0.5, 0.8333, 0.3674], ["N", 0.5, 0.3333, 0.3674], ["N", 0.6667, 0.6667, 0.3674], ["N", 0.8333, 1.0, 0.3674], ["N", 0.6667, 0.1667, 0.3674], ["N", 0.8333, 0.5, 0.3674], ["N", 0.0, 0.8333, 0.3674], ["N", 1.0, 0.3333, 0.3674], ["H", 0.3333, 1.0, 0.3454], ["H", 0.1667, 0.1667, 0.3454], ["H", 0.3333, 0.5, 0.3454], ["H", 0.5, 0.8333, 0.3454], ["H", 0.6667, 0.6667, 0.3454], ["H", 0.6667, 0.1667, 0.3454], ["H", 0.8333, 0.5, 0.3454], ["H", 0.0, 0.8333, 0.3454], ["H", 1.0, 0.3333, 0.3454], ["Ga", 0.9993, 0.4948, 0.9999], ["Ga", 0.1601, 0.8304, 0.0001], ["Ga", 0.9994, 0.0016, 0.9997], ["Ga", 0.1625, 0.3298, 0.0013], ["Ga", 0.3312, 0.6654, 0.0018], ["Ga", 0.3339, 0.168, 0.0003], ["Ga", 0.4949, 0.4929, 0.0005], ["Ga", 0.6602, 0.8277, 0.9986], ["Ga", 0.5003, 0.9964, 0.9981], ["Ga", 0.662, 0.3294, 0.0015], ["Ga", 0.8316, 0.6658, 0.0003], ["Ga", 0.8298, 0.1651, 0.0011], ["N", 0.1626, 0.665, 0.0142], ["N", 0.3317, 0.9967, 0.0118], ["N", 0.1651, 0.1645, 0.0144], ["N", 0.329, 0.4979, 0.0142], ["N", 0.4982, 0.8322, 0.0144], ["N", 0.4994, 0.3311, 0.0157], ["N", 0.6624, 0.663, 0.0131], ["N", 0.8284, 0.9955, 0.0127], ["N", 0.6617, 0.1617, 0.0145], ["N", 0.8327, 0.4977, 0.0129], ["N", 0.9973, 0.8342, 0.0141], ["N", 0.9958, 0.33, 0.0152], ["Ga", 0.166, 0.6664, 0.056], ["Ga", 0.3338, 0.9997, 0.055], ["Ga", 0.1665, 0.1662, 0.056], ["Ga", 0.3329, 0.4997, 0.0561], ["Ga", 0.5005, 0.834, 0.0559], ["Ga", 0.4999, 0.3331, 0.0567], ["Ga", 0.6659, 0.6664, 0.0555], ["Ga", 0.8326, 0.9991, 0.0553], ["Ga", 0.6657, 0.1655, 0.0561], ["Ga", 0.8336, 0.4997, 0.0556], ["Ga", 0.9999, 0.8338, 0.0559], ["Ga", 0.9995, 0.3332, 0.0565], ["N", 0.0, 0.5, 0.0698], ["N", 0.1667, 0.8333, 0.0698], ["N", 0.0, 0.0, 0.0698], ["N", 0.1667, 0.3333, 0.0698], ["N", 0.3333, 0.6667, 0.0698], ["N", 0.3333, 0.1667, 0.0698], ["N", 0.5, 0.5, 0.0698], ["N", 0.6667, 0.8333, 0.0698], ["N", 0.5, 0.0, 0.0698], ["N", 0.6667, 0.3333, 0.0698], ["N", 0.8333, 0.6667, 0.0698], ["N", 0.8333, 0.1667, 0.0698], ["Ga", 0.0, 0.5, 0.1121], ["Ga", 0.1667, 0.8333, 0.1121], ["Ga", 0.0, 0.0, 0.1121], ["Ga", 0.1667, 0.3333, 0.1121], ["Ga", 0.3333, 0.6667, 0.1121], ["Ga", 0.3333, 0.1667, 0.1121], ["Ga", 0.5, 0.5, 0.1121], ["Ga", 0.6667, 0.8333, 0.1121], ["Ga", 0.5, 0.0, 0.1121], ["Ga", 0.6667, 0.3333, 0.1121], ["Ga", 0.8333, 0.6667, 0.1121], ["Ga", 0.8333, 0.1667, 0.1121], ["N", 0.1667, 0.6667, 0.1259], ["N", 0.3333, 1.0, 0.1259], ["N", 0.1667, 0.1667, 0.1259], ["N", 0.3333, 0.5, 0.1259], ["N", 0.5, 0.8333, 0.1259], ["N", 0.5, 0.3333, 0.1259], ["N", 0.6667, 0.6667, 0.1259], ["N", 0.8333, 1.0, 0.1259], ["N", 0.6667, 0.1667, 0.1259], ["N", 0.8333, 0.5, 0.1259], ["N", 0.0, 0.8333, 0.1259], ["N", 1.0, 0.3333, 0.1259], ["Ga", 0.1667, 0.6667, 0.1681], ["Ga", 0.3333, 1.0, 0.1681], ["Ga", 0.1667, 0.1667, 0.1681], ["Ga", 0.3333, 0.5, 0.1681], ["Ga", 0.5, 0.8333, 0.1681], ["Ga", 0.5, 0.3333, 0.1681], ["Ga", 0.6667, 0.6667, 0.1681], ["Ga", 0.8333, 1.0, 0.1681], ["Ga", 0.6667, 0.1667, 0.1681], ["Ga", 0.8333, 0.5, 0.1681], ["Ga", 0.0, 0.8333, 0.1681], ["Ga", 1.0, 0.3333, 0.1681], ["N", 0.0, 0.5, 0.1819], ["N", 0.1667, 0.8333, 0.1819], ["N", 0.0, 0.0, 0.1819], ["N", 0.1667, 0.3333, 0.1819], ["N", 0.3333, 0.6667, 0.1819], ["N", 0.3333, 0.1667, 0.1819], ["N", 0.5, 0.5, 0.1819], ["N", 0.6667, 0.8333, 0.1819], ["N", 0.5, 0.0, 0.1819], ["N", 0.6667, 0.3333, 0.1819], ["N", 0.8333, 0.6667, 0.1819], ["N", 0.8333, 0.1667, 0.1819], ["Ga", 0.0, 0.5, 0.2241], ["Ga", 0.1667, 0.8333, 0.2241], ["Ga", 0.0, 0.0, 0.2241], ["Ga", 0.1667, 0.3333, 0.2241], ["Ga", 0.3333, 0.6667, 0.2241], ["Ga", 0.3333, 0.1667, 0.2241], ["Ga", 0.5, 0.5, 0.2241], ["Ga", 0.6667, 0.8333, 0.2241], ["Ga", 0.5, 0.0, 0.2241], ["Ga", 0.6667, 0.3333, 0.2241], ["Ga", 0.8333, 0.6667, 0.2241], ["Ga", 0.8333, 0.1667, 0.2241], ["N", 0.1667, 0.6667, 0.2379], ["N", 0.3333, 1.0, 0.2379], ["N", 0.1667, 0.1667, 0.2379], ["N", 0.3333, 0.5, 0.2379], ["N", 0.5, 0.8333, 0.2379], ["N", 0.5, 0.3333, 0.2379], ["N", 0.6667, 0.6667, 0.2379], ["N", 0.8333, 1.0, 0.2379], ["N", 0.6667, 0.1667, 0.2379], ["N", 0.8333, 0.5, 0.2379], ["N", 0.0, 0.8333, 0.2379], ["N", 1.0, 0.3333, 0.2379], ["H", 0.3333, 1.0, 0.2599], ["H", 0.1667, 0.1667, 0.2599], ["H", 0.3333, 0.5, 0.2599], ["H", 0.5, 0.8333, 0.2599], ["H", 0.6667, 0.6667, 0.2599], ["H", 0.6667, 0.1667, 0.2599], ["H", 0.8333, 0.5, 0.2599], ["H", 0.0, 0.8333, 0.2599], ["H", 1.0, 0.3333, 0.2599], ["Ti", 0.6621, 0.5098, 0.6663], ["O", 0.1829, 0.2381, 0.7369], ["O", 0.1936, 0.2472, 0.8421], ["O", 0.8249, 0.1912, 0.6459], ["Ti", 0.1471, 0.5287, 0.6692], ["O", 0.0351, 0.6489, 0.912], ["O", 0.0635, 0.6162, 0.7894], ["O", 0.0368, 0.4943, 0.9602], ["O", 0.3373, 0.1938, 0.9618], ["O", 0.2955, 0.7772, 0.9146], ["O", 0.3523, 0.3241, 0.9211], ["B", 0.4194, 0.0711, 0.6544], ["O", 0.8046, 0.4697, 0.8135], ["O", 0.6318, 0.3812, 0.7638], ["Ti", 0.5928, 0.0301, 0.8723], ["O", 0.3487, 0.9215, 0.8012], ["B", 0.2897, 0.0009, 0.7992], ["O", 0.3692, 0.1516, 0.6444], ["Ti", 0.7858, 0.3184, 0.6749], ["O", 0.3294, 0.6949, 0.9623], ["O", 0.4875, 0.0133, 0.642], ["O", 0.7092, 0.7998, 0.8673], ["O", 0.2166, 0.9852, 0.7276], ["B", 0.5025, 0.0986, 0.705], ["O", 0.2473, 0.4017, 0.7987], ["Ti", 0.936, 0.7539, 0.9302], ["O", 0.9255, 0.593, 0.7464], ["O", 0.3366, 0.682, 0.7943], ["O", 0.1817, 0.6895, 0.6891], ["O", 0.1236, 0.7943, 0.9601], ["Ti", 0.6128, 0.7371, 0.7176], ["O", 0.0444, 0.4107, 0.8173], ["Ti", 0.5139, 0.7079, 0.7857], ["O", 0.3068, 0.0736, 0.7723], ["Ti", 0.8316, 0.4807, 0.8981], ["Ti", 0.0996, 0.3387, 0.7194], ["O", 0.1171, 0.3035, 0.9629], ["O", 0.9734, 0.0403, 0.6445], ["O", 0.4817, 0.3262, 0.8194], ["Ti", 0.1713, 0.5144, 0.7862], ["O", 0.0781, 0.1198, 0.7883], ["O", 0.1267, 0.3282, 0.6462], ["O", 0.2169, 0.0162, 0.8212], ["Ti", 0.6767, 0.1909, 0.9409], ["O", 0.3636, 0.913, 0.8651], ["O", 0.0059, 0.5028, 0.6452], ["Ti", 0.5247, 0.7014, 0.8766], ["O", 0.1231, 0.9002, 0.8836], ["O", 0.4648, 0.0784, 0.7341], ["O", 0.6162, 0.8109, 0.6416], ["Ti", 0.9724, 0.1801, 0.6624], ["O", 0.5679, 0.9438, 0.8348], ["B", 0.3836, 0.3218, 0.9502], ["O", 0.3277, 0.168, 0.8756], ["O", 0.1428, 0.4154, 0.9094], ["Ti", 0.8411, 0.9684, 0.8827], ["O", 0.0374, 0.8044, 0.7698], ["Ti", 0.7007, 0.4747, 0.7296], ["Ti", 0.6952, 0.0454, 0.8061], ["Ti", 0.9768, 0.5262, 0.8287], ["O", 0.5042, 0.6482, 0.7503], ["O", 0.8753, 0.134, 0.8169], ["O", 0.5071, 0.5019, 0.6447], ["O", 0.8903, 0.8952, 0.917], ["Ti", 0.1881, 0.7838, 0.8833], ["O", 0.0996, 0.4312, 0.7525], ["Ti", 0.0703, 0.2355, 0.815], ["O", 0.6383, 0.1806, 0.6968], ["O", 0.5205, 0.5873, 0.8118], ["O", 0.6433, 0.6587, 0.6851], ["O", 0.1511, 0.6971, 0.8452], ["Ti", 0.4897, 0.817, 0.9379], ["O", 0.5625, 0.4188, 0.7063], ["Ti", 0.6374, 0.3304, 0.8], ["O", 0.6777, 0.3482, 0.6466], ["Ti", 0.9371, 0.7696, 0.7338], ["O", 0.6175, 0.808, 0.9594], ["O", 0.5312, 0.994, 0.9575], ["O", 0.7982, 0.6314, 0.6444], ["O", 0.6429, 0.3987, 0.8918], ["O", 0.8356, 0.3381, 0.9196], ["O", 0.3928, 0.0335, 0.6851], ["B", 0.887, 0.0048, 0.7183], ["O", 0.2326, 0.4619, 0.6983], ["B", 0.0088, 0.6676, 0.7694], ["O", 0.5552, 0.1205, 0.9064], ["O", 0.3996, 0.6969, 0.852], ["B", 0.334, 0.0393, 0.7436], ["O", 0.957, 0.962, 0.7375], ["O", 0.0021, 0.7908, 0.6981], ["O", 0.6375, 0.2949, 0.9623], ["Ti", 0.3188, 0.4434, 0.9022], ["O", 0.3148, 0.6222, 0.6451], ["O", 0.9885, 0.0218, 0.861], ["Ti", 0.1362, 0.0847, 0.7548], ["O", 0.4792, 0.7406, 0.6965], ["O", 0.6521, 0.1755, 0.7939], ["B", 0.9507, 0.0133, 0.935], ["Ti", 0.1726, 0.0576, 0.8564], ["O", 0.6502, 0.892, 0.7838], ["O", 0.1664, 0.8574, 0.6469], ["Ti", 0.1615, 0.67, 0.943], ["Ti", 0.3915, 0.4186, 0.827], ["O", 0.7485, 0.9245, 0.7162], ["O", 0.9645, 0.1283, 0.7034], ["O", 0.5624, 0.873, 0.8993], ["O", 0.7461, 0.6676, 0.7345], ["O", 0.8151, 0.6394, 0.9051], ["Ti", 0.0058, 0.3115, 0.9371], ["O", 0.9507, 0.1228, 0.9214], ["O", 0.5898, 0.1816, 0.8533], ["O", 0.9723, 0.351, 0.6906], ["O", 0.9977, 0.9932, 0.9602], ["O", 0.9115, 0.478, 0.8647], ["Ti", 0.349, 0.8128, 0.8326], ["Ti", 0.513, 0.2286, 0.8816], ["O", 0.8231, 0.1882, 0.9617], ["O", 0.8378, 0.673, 0.9611], ["O", 0.4545, 0.4494, 0.963], ["O", 0.4413, 0.6221, 0.9132], ["Ti", 0.4995, 0.669, 0.6622], ["Ti", 0.1796, 0.8493, 0.6845], ["O", 0.7744, 0.0903, 0.8755], ["O", 0.4181, 0.4839, 0.8667], ["O", 0.7977, 0.4681, 0.6939]]}, "structure_after_r2scan": {"lattice_angstrom": [[9.567, 5.524, 0.0], [-9.567, 5.524, 0.0], [0.0, 0.0, 46.355]], "sites_fractional": [["Ga", 0.0014, 0.5019, 0.6052], ["Ga", 0.1675, 0.8366, 0.6063], ["Ga", 0.9991, 0.005, 0.6059], ["Ga", 0.168, 0.3354, 0.605], ["Ga", 0.3323, 0.668, 0.6043], ["Ga", 0.337, 0.1658, 0.6057], ["Ga", 0.4992, 0.5023, 0.6038], ["Ga", 0.6619, 0.8325, 0.6045], ["Ga", 0.4984, 0.0022, 0.6029], ["Ga", 0.668, 0.3365, 0.6054], ["Ga", 0.8306, 0.6667, 0.606], ["Ga", 0.8327, 0.1709, 0.6061], ["N", 0.1662, 0.6698, 0.5916], ["N", 0.33, 0.9991, 0.59], ["N", 0.1705, 0.1687, 0.5922], ["N", 0.3326, 0.501, 0.5908], ["N", 0.4967, 0.8347, 0.5905], ["N", 0.5017, 0.3352, 0.5916], ["N", 0.6668, 0.6686, 0.5907], ["N", 0.8296, 0.0023, 0.5922], ["N", 0.6692, 0.1715, 0.5915], ["N", 0.8351, 0.5021, 0.5917], ["N", 0.9982, 0.8361, 0.5933], ["N", 0.9996, 0.3337, 0.5913], ["Ga", 0.1666, 0.6675, 0.5495], ["Ga", 0.3322, 0.9996, 0.5489], ["Ga", 0.1677, 0.1671, 0.5498], ["Ga", 0.3331, 0.4999, 0.549], ["Ga", 0.4994, 0.8333, 0.5489], ["Ga", 0.5002, 0.3332, 0.5494], ["Ga", 0.6671, 0.667, 0.5491], ["Ga", 0.8327, 0.0006, 0.5497], ["Ga", 0.6678, 0.1679, 0.5493], ["Ga", 0.8337, 0.5004, 0.5496], ["Ga", 0.9999, 0.8337, 0.5502], ["Ga", 0.9998, 0.3333, 0.5494], ["N", 0.0, 0.5, 0.5354], ["N", 0.1667, 0.8333, 0.5354], ["N", 0.0, 0.0, 0.5354], ["N", 0.1667, 0.3333, 0.5354], ["N", 0.3333, 0.6667, 0.5354], ["N", 0.3333, 0.1667, 0.5354], ["N", 0.5, 0.5, 0.5354], ["N", 0.6667, 0.8333, 0.5354], ["N", 0.5, 0.0, 0.5354], ["N", 0.6667, 0.3333, 0.5354], ["N", 0.8333, 0.6667, 0.5354], ["N", 0.8333, 0.1667, 0.5354], ["Ga", 0.0, 0.5, 0.4932], ["Ga", 0.1667, 0.8333, 0.4932], ["Ga", 0.0, 0.0, 0.4932], ["Ga", 0.1667, 0.3333, 0.4932], ["Ga", 0.3333, 0.6667, 0.4932], ["Ga", 0.3333, 0.1667, 0.4932], ["Ga", 0.5, 0.5, 0.4932], ["Ga", 0.6667, 0.8333, 0.4932], ["Ga", 0.5, 0.0, 0.4932], ["Ga", 0.6667, 0.3333, 0.4932], ["Ga", 0.8333, 0.6667, 0.4932], ["Ga", 0.8333, 0.1667, 0.4932], ["N", 0.1667, 0.6667, 0.4794], ["N", 0.3333, 1.0, 0.4794], ["N", 0.1667, 0.1667, 0.4794], ["N", 0.3333, 0.5, 0.4794], ["N", 0.5, 0.8333, 0.4794], ["N", 0.5, 0.3333, 0.4794], ["N", 0.6667, 0.6667, 0.4794], ["N", 0.8333, 1.0, 0.4794], ["N", 0.6667, 0.1667, 0.4794], ["N", 0.8333, 0.5, 0.4794], ["N", 0.0, 0.8333, 0.4794], ["N", 1.0, 0.3333, 0.4794], ["Ga", 0.1667, 0.6667, 0.4372], ["Ga", 0.3333, 1.0, 0.4372], ["Ga", 0.1667, 0.1667, 0.4372], ["Ga", 0.3333, 0.5, 0.4372], ["Ga", 0.5, 0.8333, 0.4372], ["Ga", 0.5, 0.3333, 0.4372], ["Ga", 0.6667, 0.6667, 0.4372], ["Ga", 0.8333, 1.0, 0.4372], ["Ga", 0.6667, 0.1667, 0.4372], ["Ga", 0.8333, 0.5, 0.4372], ["Ga", 0.0, 0.8333, 0.4372], ["Ga", 1.0, 0.3333, 0.4372], ["N", 0.0, 0.5, 0.4234], ["N", 0.1667, 0.8333, 0.4234], ["N", 0.0, 0.0, 0.4234], ["N", 0.1667, 0.3333, 0.4234], ["N", 0.3333, 0.6667, 0.4234], ["N", 0.3333, 0.1667, 0.4234], ["N", 0.5, 0.5, 0.4234], ["N", 0.6667, 0.8333, 0.4234], ["N", 0.5, 0.0, 0.4234], ["N", 0.6667, 0.3333, 0.4234], ["N", 0.8333, 0.6667, 0.4234], ["N", 0.8333, 0.1667, 0.4234], ["Ga", 0.0, 0.5, 0.3812], ["Ga", 0.1667, 0.8333, 0.3812], ["Ga", 0.0, 0.0, 0.3812], ["Ga", 0.1667, 0.3333, 0.3812], ["Ga", 0.3333, 0.6667, 0.3812], ["Ga", 0.3333, 0.1667, 0.3812], ["Ga", 0.5, 0.5, 0.3812], ["Ga", 0.6667, 0.8333, 0.3812], ["Ga", 0.5, 0.0, 0.3812], ["Ga", 0.6667, 0.3333, 0.3812], ["Ga", 0.8333, 0.6667, 0.3812], ["Ga", 0.8333, 0.1667, 0.3812], ["N", 0.1667, 0.6667, 0.3674], ["N", 0.3333, 1.0, 0.3674], ["N", 0.1667, 0.1667, 0.3674], ["N", 0.3333, 0.5, 0.3674], ["N", 0.5, 0.8333, 0.3674], ["N", 0.5, 0.3333, 0.3674], ["N", 0.6667, 0.6667, 0.3674], ["N", 0.8333, 1.0, 0.3674], ["N", 0.6667, 0.1667, 0.3674], ["N", 0.8333, 0.5, 0.3674], ["N", 0.0, 0.8333, 0.3674], ["N", 1.0, 0.3333, 0.3674], ["H", 0.3333, 1.0, 0.3454], ["H", 0.1667, 0.1667, 0.3454], ["H", 0.3333, 0.5, 0.3454], ["H", 0.5, 0.8333, 0.3454], ["H", 0.6667, 0.6667, 0.3454], ["H", 0.6667, 0.1667, 0.3454], ["H", 0.8333, 0.5, 0.3454], ["H", 0.0, 0.8333, 0.3454], ["H", 1.0, 0.3333, 0.3454], ["Ga", 0.0047, 0.4971, 0.9989], ["Ga", 0.1626, 0.8311, 0.9998], ["Ga", 0.0024, 0.0026, 0.0008], ["Ga", 0.1665, 0.331, 0.0012], ["Ga", 0.3357, 0.6679, 0.0016], ["Ga", 0.3365, 0.1694, 0.9999], ["Ga", 0.4983, 0.4943, 0.0003], ["Ga", 0.6645, 0.8291, 0.9988], ["Ga", 0.505, 0.9992, 0.9978], ["Ga", 0.6659, 0.3316, 0.0009], ["Ga", 0.8342, 0.6675, 0.0016], ["Ga", 0.8345, 0.167, 0.0006], ["N", 0.1663, 0.6664, 0.0139], ["N", 0.335, 0.9979, 0.0113], ["N", 0.1693, 0.1668, 0.0147], ["N", 0.3328, 0.4999, 0.0139], ["N", 0.5022, 0.8349, 0.0141], ["N", 0.5031, 0.3321, 0.0154], ["N", 0.6643, 0.6638, 0.0135], ["N", 0.8315, 0.9975, 0.0129], ["N", 0.6664, 0.1643, 0.0139], ["N", 0.8372, 0.499, 0.0126], ["N", 0.0017, 0.8356, 0.0146], ["N", 0.9999, 0.3322, 0.0146], ["Ga", 0.1663, 0.6665, 0.0559], ["Ga", 0.3341, 0.9998, 0.0549], ["Ga", 0.1673, 0.1668, 0.0562], ["Ga", 0.3332, 0.4999, 0.056], ["Ga", 0.5008, 0.8344, 0.0559], ["Ga", 0.5004, 0.3332, 0.0565], ["Ga", 0.6658, 0.6664, 0.0557], ["Ga", 0.8327, 0.9994, 0.0555], ["Ga", 0.6661, 0.1659, 0.0558], ["Ga", 0.8342, 0.4995, 0.0555], ["Ga", 0.0007, 0.8341, 0.0563], ["Ga", 0.9999, 0.3335, 0.0562], ["N", 0.0, 0.5, 0.0698], ["N", 0.1667, 0.8333, 0.0698], ["N", 0.0, 0.0, 0.0698], ["N", 0.1667, 0.3333, 0.0698], ["N", 0.3333, 0.6667, 0.0698], ["N", 0.3333, 0.1667, 0.0698], ["N", 0.5, 0.5, 0.0698], ["N", 0.6667, 0.8333, 0.0698], ["N", 0.5, 0.0, 0.0698], ["N", 0.6667, 0.3333, 0.0698], ["N", 0.8333, 0.6667, 0.0698], ["N", 0.8333, 0.1667, 0.0698], ["Ga", 0.0, 0.5, 0.1121], ["Ga", 0.1667, 0.8333, 0.1121], ["Ga", 0.0, 0.0, 0.1121], ["Ga", 0.1667, 0.3333, 0.1121], ["Ga", 0.3333, 0.6667, 0.1121], ["Ga", 0.3333, 0.1667, 0.1121], ["Ga", 0.5, 0.5, 0.1121], ["Ga", 0.6667, 0.8333, 0.1121], ["Ga", 0.5, 0.0, 0.1121], ["Ga", 0.6667, 0.3333, 0.1121], ["Ga", 0.8333, 0.6667, 0.1121], ["Ga", 0.8333, 0.1667, 0.1121], ["N", 0.1667, 0.6667, 0.1259], ["N", 0.3333, 1.0, 0.1259], ["N", 0.1667, 0.1667, 0.1259], ["N", 0.3333, 0.5, 0.1259], ["N", 0.5, 0.8333, 0.1259], ["N", 0.5, 0.3333, 0.1259], ["N", 0.6667, 0.6667, 0.1259], ["N", 0.8333, 1.0, 0.1259], ["N", 0.6667, 0.1667, 0.1259], ["N", 0.8333, 0.5, 0.1259], ["N", 0.0, 0.8333, 0.1259], ["N", 1.0, 0.3333, 0.1259], ["Ga", 0.1667, 0.6667, 0.1681], ["Ga", 0.3333, 1.0, 0.1681], ["Ga", 0.1667, 0.1667, 0.1681], ["Ga", 0.3333, 0.5, 0.1681], ["Ga", 0.5, 0.8333, 0.1681], ["Ga", 0.5, 0.3333, 0.1681], ["Ga", 0.6667, 0.6667, 0.1681], ["Ga", 0.8333, 1.0, 0.1681], ["Ga", 0.6667, 0.1667, 0.1681], ["Ga", 0.8333, 0.5, 0.1681], ["Ga", 0.0, 0.8333, 0.1681], ["Ga", 1.0, 0.3333, 0.1681], ["N", 0.0, 0.5, 0.1819], ["N", 0.1667, 0.8333, 0.1819], ["N", 0.0, 0.0, 0.1819], ["N", 0.1667, 0.3333, 0.1819], ["N", 0.3333, 0.6667, 0.1819], ["N", 0.3333, 0.1667, 0.1819], ["N", 0.5, 0.5, 0.1819], ["N", 0.6667, 0.8333, 0.1819], ["N", 0.5, 0.0, 0.1819], ["N", 0.6667, 0.3333, 0.1819], ["N", 0.8333, 0.6667, 0.1819], ["N", 0.8333, 0.1667, 0.1819], ["Ga", 0.0, 0.5, 0.2241], ["Ga", 0.1667, 0.8333, 0.2241], ["Ga", 0.0, 0.0, 0.2241], ["Ga", 0.1667, 0.3333, 0.2241], ["Ga", 0.3333, 0.6667, 0.2241], ["Ga", 0.3333, 0.1667, 0.2241], ["Ga", 0.5, 0.5, 0.2241], ["Ga", 0.6667, 0.8333, 0.2241], ["Ga", 0.5, 0.0, 0.2241], ["Ga", 0.6667, 0.3333, 0.2241], ["Ga", 0.8333, 0.6667, 0.2241], ["Ga", 0.8333, 0.1667, 0.2241], ["N", 0.1667, 0.6667, 0.2379], ["N", 0.3333, 1.0, 0.2379], ["N", 0.1667, 0.1667, 0.2379], ["N", 0.3333, 0.5, 0.2379], ["N", 0.5, 0.8333, 0.2379], ["N", 0.5, 0.3333, 0.2379], ["N", 0.6667, 0.6667, 0.2379], ["N", 0.8333, 1.0, 0.2379], ["N", 0.6667, 0.1667, 0.2379], ["N", 0.8333, 0.5, 0.2379], ["N", 0.0, 0.8333, 0.2379], ["N", 1.0, 0.3333, 0.2379], ["H", 0.3333, 1.0, 0.2599], ["H", 0.1667, 0.1667, 0.2599], ["H", 0.3333, 0.5, 0.2599], ["H", 0.5, 0.8333, 0.2599], ["H", 0.6667, 0.6667, 0.2599], ["H", 0.6667, 0.1667, 0.2599], ["H", 0.8333, 0.5, 0.2599], ["H", 0.0, 0.8333, 0.2599], ["H", 1.0, 0.3333, 0.2599], ["Ti", 0.6475, 0.5146, 0.6641], ["O", 0.254, 0.2517, 0.7306], ["O", 0.2303, 0.2616, 0.8404], ["O", 0.8463, 0.2054, 0.6481], ["Ti", 0.1592, 0.5326, 0.6682], ["O", 0.0595, 0.6583, 0.9093], ["O", 0.1116, 0.6313, 0.7864], ["O", 0.0487, 0.4997, 0.959], ["O", 0.3474, 0.197, 0.9614], ["O", 0.3171, 0.7865, 0.9144], ["O", 0.3707, 0.3286, 0.9201], ["B", 0.4196, 0.0721, 0.654], ["O", 0.8483, 0.4864, 0.8108], ["O", 0.6829, 0.3942, 0.76], ["Ti", 0.6224, 0.0324, 0.8722], ["O", 0.3876, 0.9404, 0.802], ["B", 0.3205, 0.0111, 0.7985], ["O", 0.3655, 0.1498, 0.6443], ["Ti", 0.771, 0.3005, 0.6726], ["O", 0.3404, 0.7008, 0.962], ["O", 0.4982, 0.0264, 0.6414], ["O", 0.7427, 0.8095, 0.8704], ["O", 0.2267, 0.9572, 0.7282], ["B", 0.5049, 0.0778, 0.7035], ["O", 0.303, 0.4318, 0.7995], ["Ti", 0.9482, 0.7485, 0.9323], ["O", 0.9729, 0.6114, 0.7438], ["O", 0.3915, 0.7089, 0.7944], ["O", 0.1943, 0.6874, 0.6904], ["O", 0.1279, 0.7921, 0.9594], ["Ti", 0.6415, 0.7575, 0.7176], ["O", 0.0881, 0.4273, 0.8137], ["Ti", 0.5691, 0.732, 0.7869], ["O", 0.3325, 0.0727, 0.7702], ["Ti", 0.8647, 0.486, 0.8952], ["Ti", 0.2013, 0.3826, 0.7155], ["O", 0.1341, 0.3128, 0.9622], ["O", 0.9892, 0.0513, 0.6437], ["O", 0.5267, 0.3432, 0.8165], ["Ti", 0.23, 0.543, 0.784], ["O", 0.128, 0.1632, 0.7833], ["O", 0.1503, 0.339, 0.6447], ["O", 0.2429, 0.0287, 0.8188], ["Ti", 0.6924, 0.1969, 0.9407], ["O", 0.3999, 0.9207, 0.8646], ["O", 0.0184, 0.5047, 0.6449], ["Ti", 0.5558, 0.7073, 0.8781], ["O", 0.1613, 0.9136, 0.8793], ["O", 0.4749, 0.0507, 0.7327], ["O", 0.6136, 0.8019, 0.6424], ["Ti", 0.0023, 0.1936, 0.6632], ["O", 0.6064, 0.9493, 0.8337], ["B", 0.396, 0.3254, 0.9498], ["O", 0.3675, 0.1847, 0.8723], ["O", 0.1598, 0.4167, 0.9081], ["Ti", 0.88, 0.9822, 0.8835], ["O", 0.0554, 0.8074, 0.772], ["Ti", 0.7635, 0.4875, 0.7267], ["Ti", 0.7389, 0.0625, 0.8066], ["Ti", 0.0197, 0.5404, 0.8265], ["O", 0.5492, 0.6669, 0.7515], ["O", 0.9203, 0.1506, 0.8168], ["O", 0.4983, 0.5022, 0.644], ["O", 0.9349, 0.9037, 0.9169], ["Ti", 0.219, 0.7931, 0.8814], ["O", 0.198, 0.4763, 0.7485], ["Ti", 0.1137, 0.2613, 0.8136], ["O", 0.637, 0.1569, 0.6942], ["O", 0.5729, 0.6102, 0.8133], ["O", 0.6286, 0.649, 0.687], ["O", 0.1912, 0.7098, 0.843], ["Ti", 0.5043, 0.8264, 0.9378], ["O", 0.6262, 0.4278, 0.7009], ["Ti", 0.6818, 0.3474, 0.7972], ["O", 0.6793, 0.3536, 0.6466], ["Ti", 0.9719, 0.7861, 0.7336], ["O", 0.6301, 0.815, 0.9594], ["O", 0.5432, 0.0026, 0.957], ["O", 0.7978, 0.6353, 0.6449], ["O", 0.6895, 0.4158, 0.8798], ["O", 0.8548, 0.3432, 0.9178], ["O", 0.3923, 0.0296, 0.6843], ["B", 0.9316, 0.0172, 0.7167], ["O", 0.3225, 0.5072, 0.6921], ["B", 0.0467, 0.6812, 0.7684], ["O", 0.5877, 0.1357, 0.9043], ["O", 0.4372, 0.7079, 0.8526], ["B", 0.3474, 0.0173, 0.7431], ["O", 0.9968, 0.9793, 0.7381], ["O", 0.0161, 0.7986, 0.696], ["O", 0.6542, 0.3043, 0.9611], ["Ti", 0.3392, 0.4487, 0.9011], ["O", 0.3234, 0.6389, 0.6441], ["O", 0.0227, 0.0343, 0.8606], ["Ti", 0.1797, 0.1052, 0.7527], ["O", 0.5144, 0.7841, 0.6987], ["O", 0.6976, 0.1922, 0.793], ["B", 0.9764, 0.0194, 0.9354], ["Ti", 0.2078, 0.0731, 0.8545], ["O", 0.7034, 0.9155, 0.783], ["O", 0.181, 0.8511, 0.646], ["Ti", 0.176, 0.6744, 0.9418], ["Ti", 0.4392, 0.4386, 0.8265], ["O", 0.7938, 0.9335, 0.7133], ["O", 0.0114, 0.1348, 0.7014], ["O", 0.5858, 0.8808, 0.9003], ["O", 0.7849, 0.6739, 0.7312], ["O", 0.8241, 0.6204, 0.9095], ["Ti", 0.0235, 0.3164, 0.936], ["O", 0.9686, 0.1232, 0.9205], ["O", 0.6193, 0.1773, 0.8503], ["O", 0.0581, 0.3722, 0.6927], ["O", 0.0154, 0.0101, 0.9619], ["O", 0.9609, 0.4902, 0.8625], ["Ti", 0.3906, 0.8253, 0.8317], ["Ti", 0.5525, 0.2406, 0.8772], ["O", 0.8378, 0.1927, 0.9607], ["O", 0.8445, 0.6905, 0.9629], ["O", 0.4649, 0.453, 0.9625], ["O", 0.4567, 0.6256, 0.9132], ["Ti", 0.4906, 0.677, 0.6661], ["Ti", 0.1908, 0.8445, 0.684], ["O", 0.8045, 0.0951, 0.8747], ["O", 0.4505, 0.4928, 0.8668], ["O", 0.8553, 0.4326, 0.6988]]}, "definitions": "The barrier for holes is the channel's valence edge less the insulator's, and that for electrons is the insulator's conduction edge less the channel's. By our own rule, the glass's valence edge passes over one filled level for every 20 anions, which in oxides usually puts it 0.2 to 0.7 eV under the highest, and with nitrogen can put it further. Its conduction edge passes over up to as many empty levels that are spread over fewer than ten atoms.", "run_times": ["r²SCAN and HSE06 on the channel's crystal (4 atoms): 11 s on 16 vCPUs (Intel Xeon).", "melt, quench and vibrations of the glass with PET-MAD, 6 runs (116 atoms): 1,890 to 2,376 s each on 4 vCPUs (AMD EPYC).", "r²SCAN relaxation of the glass in the DFT code, 6 runs (116 atoms): 326 to 930 s each on 16 vCPUs (AMD EPYC, Intel Xeon).", "levels of the glass in the DFT code, once with HSE06 and twice with dielectric-dependent PBE0, 6 runs (116 atoms): 415 to 1,456 s each on 16 vCPUs (AMD EPYC, Intel Xeon).", "melt and quench of the insulator on the channel with PET-MAD, 10 runs (293 atoms): 709 to 2,145 s each on 16 vCPUs (AMD EPYC, Intel Xeon).", "r²SCAN relaxation of the stack in the DFT code, 10 runs (383 atoms): 518 to 871 s each on 16 vCPUs (AMD EPYC, Intel Xeon)."]}